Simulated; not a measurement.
{"formula": "Ti2AgIn3", "space_group": "P4/mmm", "property": "Bader charges", "method": {"name": "r²SCAN, with Bader's analysis of the density", "program": "our DFT code", "known_error": "In our tests on over 100 crystals, our DFT code's and VASP's mean charges of an element differed by 0.01 e in the median, and by about 0.3 e at most, in perchlorates, where our DFT code's match a calculation with all the electrons."}, "notes": ["Sites are numbered by element in the order of the structure's list, and are given only where an element's atoms differ by 0.05 e or more.", "A Bader charge is not an oxidation state: in a salt it's usually smaller, and in an alloy it also counts how the atoms share the space.", "Our own script averages the atoms' charges, and gives any maximum of the density on a bond between two like atoms of a non-metal or metalloid to those atoms.", "Electrons between the atoms, as in an electride, count as an atom's unless the density has a maximum there."], "caution": "The crystal's structure or ground state is in some doubt; see the notes after the results.", "structure": {"cell": {"a": 3.024, "c": 12.648}, "sites": [["Ti", "2g", 0, 0, 0.3339], ["Ag", "1a", 0, 0, 0], ["In", "1d", 0.5, 0.5, 0.5], ["In", "2h", 0.5, 0.5, 0.169]], "relaxed_in": "r²SCAN", "starting_structure": "a calculated one from the Alexandria database"}, "values": {"mean_charges_e": {"Ti": 0.85, "Ag": -0.26, "In": -0.48}, "charges_of_unlike_sites_e": {"In1": -0.86, "In2": -0.29}, "mean_basin_volumes_Å3": {"Ti": 14.0, "Ag": 19.4, "In": 22.7}}, "ground_state": {"method": "r²SCAN", "program": "our DFT code", "energy_above_hull_meV_per_atom": 43, "magnetic_order": "antiferromagnetic", "kind_of_order_is_decided_in_this_method": false}, "notes_on_the_results": {"notes": ["The remaining notes are on the crystal's structure and ground state.", "The magnetic order is undecided, since the lowest states are too close to rank with confidence. Only some starts reach its moments, and DFT often gives such a metal moments that the real one lacks, so this one's may not be real."]}, "run_times": {"this_property": ["Our DFT code, r²SCAN single point with Bader charges (12 atoms, 392 k-points, spin-polarised): 27 s on 16 vCPUs (AMD EPYC)."]}}